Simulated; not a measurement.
{"material": "ScNi₂Ga on AlN(0001)", "family": "contacts to nitride semiconductors", "design": {"semiconductor": "AlN", "face": "(0001)", "contact": "ScNi2Ga"}, "name": "ScNi₂Ga on AlN(0001)", "semiconductor": "AlN", "semiconductor_face": "(0001)", "contact": "ScNi2Ga", "contact_structure": "relaxed from COD 1523490", "contact_space_group": "Fm-3m", "spin": "none, so any magnetic order is left out", "terminating_element": null, "segregated_element": null, "method": "Periodic cells of alternating semiconductor and contact, each with two interfaces and its own orientation of the contact, which takes the strain. The learned potential PET-MAD chose each cell's endings and arrangement. Our DFT code then relaxed all but the semiconductor's middle in r²SCAN (PAW, 480 eV). A barrier joins r²SCAN's Fermi level to the bulk's HSE06 band edges through the electrostatic potential in that middle, with spin–orbit coupling in the valence edge. It is the named face's, and the interface energy is the mean of that face's and the opposite one's. The interface energy is against the bulk semiconductor and the strained contact, whose strain energy is the learned potential's, at the chemical potentials given, which are in the middle of any range that is left free, and against the pure element for any added atoms. That with no reservoir has each cell at the potentials that favour it least, of those that the two crystals allow. A relaxation has settled once its forces are under 0.12 eV/Å and the next step promises under 0.03 eV, or once they are under 0.35 eV/Å and two steps have gained under 0.03 eV.", "check_against_measurements": {"summary": "This method failed its comparison with measurements on such contacts. Against published electron barriers of 13 contacts on GaN and AlN, it was 1.16 eV off (root mean square), though studies of n-type and p-type layers differ by more than that among themselves. Within one study, the difference between two contacts was 1.00 eV off, which is worse than the 0.42 eV of predicting none. AlGaN₂, BN, most compounds and interface energies are unchecked. That comparison came before the search was made to favour stoichiometric faces, and a rerun of most of its cases was still worse than predicting none. The calculated gaps of GaN and AlN are 3.15 and 5.61 eV, against a measured 3.43 (Liu et al., MRS Proceedings) and 6.02 (Physical Review B 82, 075208, 2010). So these values are this method's, and aren't known to be a real contact's.", "properties": {}}, "notes": ["with one cell, the barrier is that of the arrangement found, and another search could give a different one", "on this polar face the barrier is rough, as the potential's slope in the semiconductor's middle is followed in a straight line to the face", "every interface is clean and at 0 K; the search lets the outer 3 to 4 Å of each crystal mix, which for a reactive metal can take up most or all of the contact, as that may be only 11 Å thick", "the search is short and can miss the lowest arrangement, and the barriers have no image lowering or band bending", "the k-mesh is shifted to leave out the zone's centre, so states at a band's very edge aren't sampled; a negative barrier means that the Fermi level lies in the band, and its size is rough", "VASP supplied the band edges' small steps from the k-mesh to the true extrema, and the spin–orbit shift", "in choosing the cells, any more or less N than a stoichiometric face has was priced at whichever end of the semiconductor's range of chemical potentials favours it least", "the search could add or remove outer atoms, so the element that meets the contact needn't be the one that usually ends this face"], "electron_barrier_eV": 2.73, "hole_barrier_eV": 2.88, "hse06_band_gap_eV": 5.61, "interface_energy_J_per_m2": 1.39, "interface_energy_with_no_reservoir_J_per_m2": 1.71, "values_are": "means over the cells", "cells_without_a_result": 0, "barrier_standard_error_eV": 0.27, "barrier_standard_error_is": "from the 0.27 eV by which such a contact's cells usually scatter", "chemical_potentials_against_the_elements_eV": {"Al": -1.63, "N": -1.63, "Sc": -0.76, "Ni": -0.38, "Ga": -0.76}, "cells": [{"contact_face": "(111)", "contact_strains_percent": [-2.9, -2.9], "area_angstrom2": 58.5, "formula": "Al63Ga16N63Ni30Sc17", "electron_barrier_eV": 2.73, "hole_barrier_eV": 2.88, "interface_energy_J_per_m2": 1.39, "rough_electron_barrier_at_the_opposite_face_eV": 1.59, "k_mesh": [4, 4, 1], "largest_force_eV_per_angstrom": 0.098, "relaxation_settled": true, "thickest_mixed_layer_angstrom": 0.0, "contact_atoms": 63, "contact_atoms_over_3.6_angstrom_from_the_semiconductors": 47, "structure_from_the_learned_potential": {"lattice_angstrom": [[-1.553, 8.069, 0.0], [-6.212, -5.38, 0.0], [-2.49, -5.212, 37.951]], "species": ["Ni", "Ga", "Ga", "Ga", "Ga", "Ni", "Ni", "Ni", "Ni", "Ni", "Ni", "Ni", "Sc", "Sc", "Sc", "Sc", "Sc", "N", "N", "N", "N", "N", "N", "N", "Al", "Al", "Al", "Al", "Al", "Al", "Al", "N", "N", "N", "N", "N", "N", "N", "Al", "Al", "Al", "Al", "Al", "Al", "Al", "N", "N", "N", "N", "N", "N", "N", "Al", "Al", "Al", "Al", "Al", "Al", "Al", "N", "N", "N", "N", "N", "N", "N", "Al", "Al", "Al", "Al", "Al", "Al", "Al", "N", "N", "N", "N", "N", "N", "N", "Al", "Al", "Al", "Al", "Al", "Al", "Al", "N", "N", "N", "N", "N", "N", "N", "Al", "Al", "Al", "Al", "Al", "Al", "Al", "N", "N", "N", "N", "N", "N", "N", "Al", "Al", "Al", "Al", "Al", "Al", "Al", "N", "N", "N", "N", "N", "N", "N", "Al", "Al", "Al", "Al", "Al", "Al", "Al", "N", "N", "N", "N", "N", "N", "N", "Al", "Al", "Al", "Al", "Al", "Al", "Al", "Ni", "Ni", "Ni", "Ni", "Ni", "Ga", "Ga", "Ga", "Ga", "Ni", "Sc", "Sc", "Sc", "Sc", "Ni", "Ni", "Ni", "Ni", "Ga", "Ga", "Ga", "Ga", "Ni", "Ni", "Ni", "Ni", "Sc", "Sc", "Sc", "Sc", "Ni", "Ni", "Ni", "Ni", "Ga", "Ga", "Ga", "Ga", "Ni", "Ni", "Ni", "Ni", "Sc", "Sc", "Sc", "Sc"], "cartesian_positions_angstrom": [[-6.182, 1.766, -15.406], [-3.09, -1.819, -14.766], [-3.925, 2.201, -14.478], [-6.135, -4.564, -14.462], [-6.938, -0.406, -14.491], [-2.363, 0.394, -14.117], [-5.365, -2.306, -14.095], [-3.07, 4.521, -14.121], [-1.534, 2.665, -13.702], [-2.319, 6.714, -13.579], [-4.652, -0.038, -13.6], [-5.387, 4.008, -13.595], [-6.18, 1.765, -12.495], [-3.106, -1.801, -12.064], [-1.358, 0.762, -11.912], [-3.294, 3.482, -11.915], [-6.197, -1.576, -11.911], [-1.553, 2.688, -10.416], [-3.207, 5.286, -10.381], [-2.976, -0.046, -10.379], [-4.687, -2.558, -10.379], [-7.744, 2.709, -10.328], [-4.653, 2.654, -10.337], [-6.241, 0.008, -10.335], [-6.157, -3.564, -9.658], [-3.112, 1.73, -9.661], [-1.488, -0.984, -9.653], [-4.765, 4.462, -9.658], [-1.6, 4.517, -9.661], [-4.619, -0.798, -9.656], [-6.214, 1.791, -9.649], [-6.207, -3.574, -7.797], [-3.096, 1.781, -7.799], [-1.567, 4.48, -7.799], [-1.537, -0.922, -7.787], [-4.688, 4.479, -7.791], [-4.647, -0.872, -7.789], [-6.212, 1.792, -7.783], [-1.554, 2.689, -7.166], [-7.761, 2.691, -7.163], [-6.217, 0.002, -7.163], [-4.659, 2.683, -7.163], [-3.122, 5.364, -7.154], [-4.663, -2.672, -7.154], [-3.088, -0.007, -7.154], [-4.661, -2.686, -5.284], [-6.215, -0.003, -5.288], [-3.101, -0.002, -5.284], [-4.656, 2.687, -5.289], [-0.0, 0.002, -5.288], [-1.553, 2.689, -5.292], [-3.11, 5.374, -5.284], [-6.213, -3.586, -4.665], [-1.554, 4.48, -4.665], [-4.659, -0.894, -4.665], [-6.212, 1.792, -4.668], [-1.55, -0.9, -4.665], [-3.104, 1.792, -4.665], [-4.662, 4.48, -4.665], [-6.212, -3.586, -2.781], [-1.553, 4.483, -2.781], [-4.659, -0.897, -2.781], [-6.212, 1.793, -2.781], [-1.553, -0.897, -2.781], [-3.106, 1.793, -2.781], [-4.659, 4.483, -2.781], [-4.659, -2.69, -2.193], [-6.212, 0.0, -2.193], [-3.106, 0.0, -2.193], [-4.659, 2.69, -2.193], [0.0, 0.0, -2.193], [-1.553, 2.69, -2.193], [-3.106, 5.38, -2.193], [-4.659, -2.69, -0.294], [-6.212, 0.0, -0.294], [-3.106, 0.0, -0.294], [-4.659, 2.69, -0.294], [0.0, 0.0, -0.294], [-1.553, 2.69, -0.294], [-3.106, 5.38, -0.294], [-6.212, -3.586, 0.294], [-1.553, 4.483, 0.294], [-4.659, -0.897, 0.294], [-6.212, 1.793, 0.294], [-1.553, -0.897, 0.294], [-3.106, 1.793, 0.294], [-4.659, 4.483, 0.294], [-6.212, -3.586, 2.193], [-1.553, 4.483, 2.193], [-4.659, -0.897, 2.193], [-6.212, 1.793, 2.193], [-1.553, -0.897, 2.193], [-3.106, 1.793, 2.193], [-4.659, 4.483, 2.193], [-4.659, -2.69, 2.781], [-6.212, 0.0, 2.781], [-3.106, 0.0, 2.781], [-4.659, 2.69, 2.781], [0.0, 0.0, 2.781], [-1.553, 2.69, 2.781], [-3.106, 5.38, 2.781], [-4.66, -2.69, 4.688], [-6.218, -0.004, 4.687], [-3.106, 0.002, 4.688], [-4.657, 2.689, 4.688], [0.001, 0.001, 4.695], [-1.553, 2.695, 4.683], [-3.103, 5.377, 4.69], [-6.218, -3.579, 5.262], [-1.554, 4.479, 5.278], [-4.663, -0.894, 5.257], [-6.207, 1.786, 5.26], [-1.555, -0.9, 5.261], [-3.099, 1.798, 5.262], [-4.658, 4.484, 5.26], [-4.666, -0.891, 7.165], [-6.198, 1.779, 7.173], [-6.225, -3.572, 7.174], [-3.093, 1.802, 7.173], [-4.657, 4.489, 7.174], [-1.555, -0.899, 7.178], [-1.557, 4.475, 7.21], [-7.751, 2.696, 7.694], [-3.116, 0.009, 7.719], [-4.664, -2.683, 7.722], [-4.648, 2.693, 7.727], [-3.11, 5.381, 7.752], [-6.211, -0.011, 7.762], [-1.56, 2.685, 7.797], [-7.728, 2.689, 9.591], [-4.681, -2.68, 9.63], [-3.126, 0.012, 9.631], [-4.64, 2.704, 9.64], [-3.112, 5.394, 9.706], [-6.211, -0.035, 9.718], [-1.571, 2.675, 9.788], [-1.536, -0.816, 10.165], [-6.184, 1.776, 10.221], [-4.701, 4.491, 10.266], [-6.19, -3.625, 10.272], [-4.644, -0.917, 10.292], [-1.563, 4.484, 10.319], [-3.156, 1.765, 10.349], [-3.073, 5.676, 11.911], [-6.307, 3.306, 12.134], [-4.056, -2.495, 12.412], [-0.873, 0.144, 12.471], [-4.741, 1.473, 12.495], [-3.152, -0.323, 12.524], [-7.131, 0.996, 12.831], [-3.984, 3.717, 12.936], [-6.361, -2.977, 12.955], [-1.674, 4.197, 13.684], [-5.338, -0.702, 14.22], [-2.507, 1.744, 14.314], [-3.342, 6.118, 14.404], [-6.35, 3.255, 14.495], [-7.119, 0.975, 15.45], [-6.389, -2.926, 15.482], [-3.966, 3.729, 15.516], [-3.235, -0.296, 15.702], [-1.71, 4.17, 16.245], [-4.775, 1.51, 16.318], [-0.896, 0.162, 16.348], [-4.011, -2.57, 16.295], [-2.452, 1.941, 17.084], [-5.57, -0.752, 16.82], [-3.227, 5.979, 17.057], [-6.346, 3.275, 17.032], [-3.293, -0.333, 18.151], [-6.306, -2.937, 18.086], [-4.023, 3.749, 18.116], [-7.082, 0.998, 18.037], [-1.692, 4.175, 19.155], [-4.786, 1.499, 19.183], [-0.904, 0.148, 19.052], [-4.009, -2.549, 19.349], [-2.45, 1.929, 19.893], [-5.57, -0.754, 19.913], [-3.231, 5.985, 19.852], [-6.358, 3.282, 19.833], [-3.236, -0.258, 20.739], [-6.378, -3.008, 20.691], [-3.981, 3.704, 20.712], [-7.121, 1.043, 20.581], [-4.007, -2.562, 21.824], [-0.864, 0.082, 21.732], [-4.877, 1.514, 21.773], [-1.653, 4.243, 21.754]]}, "structure_relaxed_in_r2scan": {"lattice_angstrom": [[-1.553, 8.069, 0.0], [-6.212, -5.38, 0.0], [-2.487, -5.234, 37.995]], "species": ["Ni", "Ga", "Ga", "Ga", "Ga", "Ni", "Ni", "Ni", "Ni", "Ni", "Ni", "Ni", "Sc", "Sc", "Sc", "Sc", "Sc", "N", "N", "N", "N", "N", "N", "N", "Al", "Al", "Al", "Al", "Al", "Al", "Al", "N", "N", "N", "N", "N", "N", "N", "Al", "Al", "Al", "Al", "Al", "Al", "Al", "N", "N", "N", "N", "N", "N", "N", "Al", "Al", "Al", "Al", "Al", "Al", "Al", "N", "N", "N", "N", "N", "N", "N", "Al", "Al", "Al", "Al", "Al", "Al", "Al", "N", "N", "N", "N", "N", "N", "N", "Al", "Al", "Al", "Al", "Al", "Al", "Al", "N", "N", "N", "N", "N", "N", "N", "Al", "Al", "Al", "Al", "Al", "Al", "Al", "N", "N", "N", "N", "N", "N", "N", "Al", "Al", "Al", "Al", "Al", "Al", "Al", "N", "N", "N", "N", "N", "N", "N", "Al", "Al", "Al", "Al", "Al", "Al", "Al", "N", "N", "N", "N", "N", "N", "N", "Al", "Al", "Al", "Al", "Al", "Al", "Al", "Ni", "Ni", "Ni", "Ni", "Ni", "Ga", "Ga", "Ga", "Ga", "Ni", "Sc", "Sc", "Sc", "Sc", "Ni", "Ni", "Ni", "Ni", "Ga", "Ga", "Ga", "Ga", "Ni", "Ni", "Ni", "Ni", "Sc", "Sc", "Sc", "Sc", "Ni", "Ni", "Ni", "Ni", "Ga", "Ga", "Ga", "Ga", "Ni", "Ni", "Ni", "Ni", "Sc", "Sc", "Sc", "Sc"], "cartesian_positions_angstrom": [[-6.186, 1.771, -15.324], [-3.104, -1.815, -14.792], [-3.928, 2.206, -14.461], [-6.145, -4.551, -14.442], [-6.952, -0.402, -14.475], [-2.374, 0.392, -14.154], [-5.374, -2.298, -14.157], [-3.082, 4.527, -14.171], [-1.546, 2.669, -13.631], [-2.307, 6.732, -13.553], [-4.678, -0.021, -13.589], [-5.395, 4.004, -13.574], [-6.181, 1.772, -12.456], [-3.109, -1.803, -12.115], [-1.391, 0.742, -11.932], [-3.301, 3.525, -11.939], [-6.166, -1.589, -11.946], [-1.552, 2.69, -10.354], [-3.198, 5.294, -10.312], [-2.985, -0.039, -10.313], [-4.686, -2.567, -10.317], [-7.745, 2.709, -10.279], [-4.653, 2.659, -10.289], [-6.239, 0.011, -10.291], [-6.167, -3.564, -9.656], [-3.109, 1.743, -9.658], [-1.493, -0.98, -9.649], [-4.76, 4.469, -9.655], [-1.592, 4.512, -9.658], [-4.619, -0.802, -9.656], [-6.213, 1.794, -9.636], [-6.207, -3.573, -7.766], [-3.097, 1.784, -7.767], [-1.564, 4.482, -7.767], [-1.535, -0.921, -7.753], [-4.689, 4.479, -7.758], [-4.648, -0.87, -7.758], [-6.212, 1.793, -7.749], [-1.553, 2.69, -7.173], [-7.761, 2.694, -7.17], [-6.216, 0.001, -7.169], [-4.658, 2.685, -7.17], [-3.122, 5.364, -7.163], [-4.663, -2.669, -7.162], [-3.086, -0.006, -7.163], [-4.662, -2.684, -5.267], [-6.215, -0.001, -5.272], [-3.1, 0.0, -5.268], [-4.656, 2.687, -5.272], [0.001, 0.003, -5.272], [-1.553, 2.69, -5.276], [-3.109, 5.374, -5.268], [-6.213, -3.585, -4.677], [-1.554, 4.481, -4.677], [-4.658, -0.892, -4.677], [-6.212, 1.793, -4.68], [-1.55, -0.899, -4.678], [-3.104, 1.793, -4.677], [-4.663, 4.481, -4.678], [-6.212, -3.586, -2.781], [-1.553, 4.483, -2.781], [-4.659, -0.897, -2.781], [-6.212, 1.793, -2.781], [-1.553, -0.897, -2.781], [-3.106, 1.793, -2.781], [-4.659, 4.483, -2.781], [-4.659, -2.69, -2.193], [-6.212, 0.0, -2.193], [-3.106, 0.0, -2.193], [-4.659, 2.69, -2.193], [0.0, 0.0, -2.193], [-1.553, 2.69, -2.193], [-3.106, 5.38, -2.193], [-4.659, -2.69, -0.294], [-6.212, 0.0, -0.294], [-3.106, 0.0, -0.294], [-4.659, 2.69, -0.294], [0.0, 0.0, -0.294], [-1.553, 2.69, -0.294], [-3.106, 5.38, -0.294], [-6.212, -3.586, 0.294], [-1.553, 4.483, 0.294], [-4.659, -0.897, 0.294], [-6.212, 1.793, 0.294], [-1.553, -0.897, 0.294], [-3.106, 1.793, 0.294], [-4.659, 4.483, 0.294], [-6.212, -3.586, 2.193], [-1.553, 4.483, 2.193], [-4.659, -0.897, 2.193], [-6.212, 1.793, 2.193], [-1.553, -0.897, 2.193], [-3.106, 1.793, 2.193], [-4.659, 4.483, 2.193], [-4.659, -2.69, 2.781], [-6.212, 0.0, 2.781], [-3.106, 0.0, 2.781], [-4.659, 2.69, 2.781], [0.0, 0.0, 2.781], [-1.553, 2.69, 2.781], [-3.106, 5.38, 2.781], [-4.66, -2.688, 4.675], [-6.217, -0.004, 4.674], [-3.106, 0.003, 4.675], [-4.656, 2.687, 4.676], [0.002, 0.002, 4.681], [-1.552, 2.696, 4.671], [-3.103, 5.377, 4.677], [-6.218, -3.578, 5.275], [-1.553, 4.479, 5.292], [-4.662, -0.893, 5.272], [-6.206, 1.786, 5.272], [-1.555, -0.899, 5.27], [-3.097, 1.798, 5.277], [-4.659, 4.484, 5.27], [-4.663, -0.89, 7.164], [-6.197, 1.777, 7.167], [-6.226, -3.572, 7.169], [-3.092, 1.802, 7.172], [-4.659, 4.492, 7.162], [-1.555, -0.9, 7.162], [-1.556, 4.474, 7.202], [-7.752, 2.694, 7.715], [-3.111, 0.007, 7.75], [-4.664, -2.683, 7.752], [-4.647, 2.696, 7.752], [-3.109, 5.382, 7.775], [-6.211, -0.014, 7.793], [-1.56, 2.687, 7.836], [-7.727, 2.684, 9.584], [-4.684, -2.679, 9.636], [-3.12, 0.01, 9.636], [-4.635, 2.709, 9.635], [-3.11, 5.393, 9.68], [-6.213, -0.034, 9.718], [-1.572, 2.677, 9.794], [-1.524, -0.823, 10.203], [-6.178, 1.782, 10.248], [-4.694, 4.5, 10.292], [-6.189, -3.635, 10.304], [-4.64, -0.918, 10.331], [-1.57, 4.493, 10.361], [-3.164, 1.762, 10.382], [-3.07, 5.693, 11.985], [-6.282, 3.286, 12.154], [-4.035, -2.529, 12.45], [-0.865, 0.151, 12.491], [-4.727, 1.472, 12.483], [-3.136, -0.339, 12.549], [-7.132, 0.992, 12.841], [-3.966, 3.713, 12.945], [-6.361, -2.992, 12.956], [-1.669, 4.177, 13.673], [-5.314, -0.725, 14.199], [-2.512, 1.72, 14.319], [-3.335, 6.114, 14.43], [-6.354, 3.237, 14.504], [-7.107, 0.94, 15.436], [-6.403, -2.921, 15.478], [-3.959, 3.719, 15.542], [-3.233, -0.31, 15.734], [-1.712, 4.157, 16.274], [-4.777, 1.504, 16.34], [-0.893, 0.152, 16.36], [-4.012, -2.582, 16.321], [-2.462, 1.918, 17.113], [-5.566, -0.757, 16.764], [-3.222, 5.976, 17.069], [-6.352, 3.267, 17.013], [-3.324, -0.362, 18.19], [-6.288, -2.927, 18.094], [-4.04, 3.746, 18.147], [-7.068, 0.974, 18.031], [-1.693, 4.168, 19.193], [-4.793, 1.483, 19.246], [-0.909, 0.133, 19.058], [-4.012, -2.56, 19.45], [-2.454, 1.911, 19.94], [-5.574, -0.766, 19.954], [-3.235, 5.979, 19.87], [-6.366, 3.274, 19.847], [-3.254, -0.284, 20.768], [-6.375, -3.019, 20.68], [-3.994, 3.698, 20.721], [-7.124, 1.029, 20.588], [-4.018, -2.58, 21.903], [-0.876, 0.073, 21.754], [-4.879, 1.508, 21.82], [-1.668, 4.219, 21.787]]}}], "notes_on_the_results": {"notes": ["the search could add or remove atoms at the chemical potentials given, as if from a reservoir, and the interface energy includes what that gained; had the two crystals been their only source, with pure elements left over, the same cells would give 1.71 J/m², or less if those elements reacted in turn"]}, "run_times": ["structure search with the learned potential PET-MAD (189 atoms): 967 s on 16 vCPUs (AMD EPYC).", "r²SCAN relaxation in our DFT code (189 atoms): 185 s on 16 vCPUs (AMD EPYC).", "r²SCAN single point in our DFT code (189 atoms): 1,301 s on 16 vCPUs (AMD EPYC)."]}